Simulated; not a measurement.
{"formula": "Ca2YPaSb4", "space_group": "P2/m", "property": "electric field gradients and quadrupole couplings", "method": {"name": "r²SCAN+rVV10", "program": "dft", "known_error": "In our tests on 74 crystals, 83 quadrupole couplings of various elements lay typically 10% from the measured ones, and within 25% four times in five, though small ones can be far off."}, "notes": ["The gradients are for atoms at rest. Vzz is the tensor's principal value of largest size. A coupling is the size of eQVzz/h, for the isotope's tabulated quadrupole moment Q (Stone, IAEA, INDC(NDS)-0833, 2021). A site's number counts its element's sites in the structure's order.", "Spin–orbit coupling is left out, which can move the gradients at and beside Pa and Sb. In our tests it moved some heavy elements' by next to nothing, and Bi's in Bi₂Se₃ by over half.", "The remaining notes are on the crystal's structure and ground state.", "Few compounds of Pa have been made, so a missing competing phase is likelier than usual.", "The ground state's two gaps alone don't show whether spin–orbit coupling has inverted the bands.", "With spin–orbit coupling a gap in r²SCAN+rVV10 is usually too narrow, unless the bands are inverted, so it needn't be nearer the real one than the gap without."], "caution": "Some of these results are doubtful; see the notes after them.", "values": {"sites": {"Ca1": {"Vzz_1e21_V_per_m2": 0.39, "asymmetry": 0.69, "isotope": "43Ca", "quadrupole_coupling_size_MHz": 0.386, "highest_NQR_line_MHz": 0.079}, "Ca2": {"Vzz_1e21_V_per_m2": 0.34, "asymmetry": 0.5, "isotope": "43Ca", "quadrupole_coupling_size_MHz": 0.336, "highest_NQR_line_MHz": 0.07}, "Y": {"Vzz_1e21_V_per_m2": 0.78, "asymmetry": 0.75}, "Pa": {"Vzz_1e21_V_per_m2": null}, "Sb1": {"Vzz_1e21_V_per_m2": -2.58, "asymmetry": 0.36, "Vzz_axis": "along its bonds to Ca and Pa", "isotope": "121Sb", "quadrupole_coupling_size_MHz": 33.9, "highest_NQR_line_MHz": 9.92}, "Sb2": {"Vzz_1e21_V_per_m2": -1.38, "asymmetry": 0.04, "Vzz_axis": "along b", "isotope": "121Sb", "quadrupole_coupling_size_MHz": 18.2, "highest_NQR_line_MHz": 5.45}}}, "structure": {"cell": {"a": 7.629, "b": 4.454, "c": 7.7, "beta": 109.33}, "sites": [["Ca", "1a", 0, 0, 0], ["Ca", "1e", 0.5, 0.5, 0], ["Y", "1f", 0, 0.5, 0.5], ["Pa", "1g", 0.5, 0, 0.5], ["Sb", "2m", 0.2516, 0, 0.7367], ["Sb", "2n", 0.2594, 0.5, 0.2645]], "relaxed_in": "r²SCAN+rVV10", "starting_structure": "a calculated one from the Alexandria database"}, "ground_state": {"method": "r²SCAN+rVV10", "program": "dft", "energy_above_hull_meV_per_atom": 7, "magnetic_order": "none"}, "notes_on_the_results": {"notes": ["In 10²¹ V/m², Vzz comes out as +8.49 (asymmetry 0.95) at Pa. That isn't given as a value, since the f shell may be partly filled, and this calculation can't be relied on for which of its orbitals are filled.", "By Löwdin's projections, Sb1's p orbital along the axis of Vzz holds 1.30 electrons, and the two across it 1.33 each on average; Sb2's p orbital along the axis of Vzz holds 1.28 electrons, and the two across it 1.30 each on average. These counts move charge from anions to cations, so they compare only between sites with like neighbours, and to about 0.03 electron. In our tests an imbalance of under 0.2 electron followed the gradient poorly.", "Where the asymmetry is near 1, Vzz's sign and axis say little.", "The remaining notes are on the crystal's structure and ground state.", "In r²SCAN+rVV10, a gap as narrow as this crystal's is often half the real one, or less."]}, "run_times": {"this_property": ["r²SCAN+rVV10 single point with electric field gradients (8 atoms, 144 k-points): 42 s on 4 vCPUs (Intel Xeon).", "r²SCAN+rVV10 single point (8 atoms, 144 k-points): 60 s on 4 vCPUs (Intel Xeon).", "Together these used 6.8 vCPU-minutes."]}}